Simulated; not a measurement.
{"film": "amorphous In–Ga–Zn oxide (In:Ga:Zn = 4:2:3)", "defect": "an oxygen vacancy", "method": "Plane-wave PAW DFT in VASP 6.6.1, with the potentials In_d, Ga_d_GW, Zn, O and H, at 450 eV, in a periodic amorphous cell of about 72 metal atoms, made self-consistent at the one k-point (¼, ¼, ¼). Each run begins with a rough one in PBEsol, which in a charged cell gives a BRMIX warning, as it starts from neutral atoms. Every run is a single point at a structure that r²SCAN relaxed in our DFT code, in a cell that a learned potential had quenched. A defect's structure is a minimum from a search about one site. It needn't be the lowest there, nor its charge the stable one. The cell has one defect for about 100 O, and a uniform background cancels any charge. Its O are matched to the perfect film's by the least movement, which also names any vacant site, and a distance from the defect is from the nearest of that site and its H. r²SCAN and LAK are meta-GGAs, and HSE06 is a screened hybrid. A quadrupole coupling, as NMR sees it, is C_Q = eQV_zz/h, where V_zz is the largest principal value in size of the electric field gradient at the nucleus, with the atoms at rest and no spin. η is that tensor's asymmetry, from 0 to 1, and near 1 the sign of C_Q means little. Q is 2.85783 for ²H, −25.58 for ¹⁷O, 772 for ¹¹⁵In, 107 for ⁷¹Ga and 122 for ⁶⁷Zn, in mb (Pyykkö, Mol. Phys. 116, 1328, 2018), the last good to 8%. The cores are frozen, so their polarisation is left out. The atoms described are any H, any hydroxyl's O, the nearest metal to any H on metal and, where electrons are trapped, the nearby metal or pair of metals whose spheres gain most s electrons in r²SCAN. Beside an H, those must also match the metals that hold the electrons in our DFT code. If that leaves no O or no metal, the most changed one is added, which is that within 4 Å whose 1s level the defect moves most, up or down. In, Ga and Zn count as bonded to O within 2.65, 2.35 and 2.5 Å, and to H within 2.45, 2.2 and 2.25, and H to O within 1.3.", "film's_making": "The film is modelled by 6 cubic, periodic and stoichiometric cells of 168 atoms, with no surface and no hydrogen of their own. A learned potential cooled each from a melt, at 10 K/ps from 1,900 to 700 K, at no pressure. 2 more of this film's cells were dropped for beginning to crystallise. r²SCAN relaxed the cells to zero pressure, though a cube keeps a shear stress of about 1 GPa, and aged them: it put a vacancy (neutral, and +2) or a proton at each O, or a hydride beside each metal atom, relaxed, undid that and relaxed again, and kept any form that was over 0.04 eV lower with no O–O or metal–metal bond. A wider search can still find lower ones. A sputtered or ALD film isn't made so, and its structure may differ.", "known_errors": "Against PySCF's r²SCAN with all electrons in 11 small molecules, the gradients at In, Ga and Zn were on average 10 to 12% too small with the usual potentials, and 2 to 4% with semicore ones, which free the next s and p shells. With either they were about 4% too small at O, and 3% too large at H. In four cells of amorphous InGaZnO₄, semicore potentials raised In's by 10%, Ga's by 9% and Zn's by 4%. No value here is corrected for that. In five defects' cells with the usual potentials, a cutoff of 600 eV or four k-points moved an element's in r²SCAN by under 1% on average. No larger cell was tried, and no second code has repeated a film.", "lab_check": "Against seven measured couplings of Zn, Ga and O in crystalline oxides and hydroxides, r²SCAN's median miss was 20%, which misses our bar of 15%, LAK's 20% and HSE06's 18%. r²SCAN's were 20 to 26% too small at three Ga, 43% at the one Zn, and up to 17% too large at three O. With semicore potentials, which we tried afterwards, its median miss was 18%. We found none at In or H, or in a film.", "series": "Quadrupole couplings: oxygen vacancies in amorphous In–Ga–Zn oxide (In:Ga:Zn = 4:2:3)", "cell": {"name": "cell 4, site 127", "atoms_with_no_defect": "In32 Ga16 Zn24 O96", "side_Å": 12.96, "film's_density_g/cm³": 6.04}, "charge": "+2", "metals_about_the_vacant_site_in_the_perfect_film": "In2Ga2", "atoms_within_4_Å_of_the_defect_or_described_below,_by_their_numbers_in_this_cell,_xyz_in_Å": "the vacant site: 0.00 0.00 0.00; O 117: -1.89 0.38 -1.10; Ga 42: 0.74 1.02 1.89; In 7: -2.13 -0.38 0.81; O 143: 0.46 2.30 0.56; O 87: -0.93 -2.11 0.99; Ga 32: 1.04 2.04 -1.13; O 129: -0.88 0.31 2.39; In 20: -0.09 -2.47 -0.80; O 156: 2.32 0.81 -1.30; O 89: 2.27 -0.01 1.65; O 73: 2.02 -1.99 -0.70; O 127: 0.06 -1.49 -2.71; In 4: 2.01 -0.70 -2.64; Zn 66: -1.87 -0.82 -2.74; O 81: -0.14 2.27 -2.55; Zn 69: -2.09 2.13 -1.85; Ga 46: 2.78 -1.93 1.08; O 141: -2.13 -2.60 -1.55; O 124: 1.65 -2.83 2.11", "nuclei": [{"nucleus": "¹⁷O of atom 143", "is": "the most changed O within 4 Å", "neighbours_(and_how_many_O_each_metal_has)": "Ga at 1.81 Å (4 O), Ga at 1.87 Å (4 O), Ga at 1.91 Å (4 O)", "from_the_defect_Å": 2.42, "in_the_perfect_film": "Ga at 1.84 Å (4 O), Ga at 1.86 Å (4 O), Ga at 1.94 Å (5 O)", "moved_from_there_Å": 0.31, "in_the_perfect_film_in_r²SCAN": {"C_Q_MHz": 4.43, "η": 0.26}, "C_Q_MHz": {"r²SCAN": 5.88, "LAK": 5.49, "HSE06": 6.1}, "η": {"r²SCAN": 0.28, "LAK": 0.29, "HSE06": 0.27}}, {"nucleus": "⁷¹Ga of atom 32", "is": "the most changed metal within 4 Å", "neighbours": "O at 1.78, 1.81, 1.86 and 1.91 Å; nearest metal Zn at 2.83 Å", "from_the_defect_Å": 2.56, "in_the_perfect_film": "O at 1.79, 1.85, 1.86 and 1.87 Å; nearest metal Ga at 2.79 Å", "moved_from_there_Å": 0.77, "in_the_perfect_film_in_r²SCAN": {"C_Q_MHz": 16.7, "η": 0.68}, "C_Q_MHz": {"r²SCAN": 20.5, "LAK": 20.6, "HSE06": 21.3}, "η": {"r²SCAN": 0.48, "LAK": 0.47, "HSE06": 0.49}}], "other_atoms_within_4_Å": {"columns": "the atom (and its neighbours), its distance from the defect in Å, C_Q in MHz in the perfect film in r²SCAN, the same here in r²SCAN, LAK and HSE06, and η here in r²SCAN", "rows": ["O 117 (InZn2) 2.22 4.09 4.28 -3.92 -4.58 1.00", "Ga 42 (4 O, was 5 O) 2.27 13.2 9.7 9.6 10.1 0.94", "In 7 (5 O, was 6 O) 2.31 -130 -100 -99 -107 0.28", "O 87 (In2Zn) 2.51 6.19 6.62 6.22 6.87 0.26", "O 129 (In2Ga) 2.56 3.86 4.97 4.64 5.19 0.37", "In 20 (5 O, was 6 O) 2.60 -281 -302 -298 -321 0.97", "O 156 (InGaZn) 2.78 3.56 2.64 2.45 2.76 0.51", "O 89 (In2Ga2) 2.81 2.39 2.91 2.74 3.02 0.83", "O 73 (In2Ga2) 2.92 1.95 2.28 2.18 2.35 0.23", "O 127 (In3Zn) 3.09 2.00 1.53 1.50 1.54 0.20", "In 4 (6 O) 3.39 272 231 229 242 0.82", "Zn 66 (5 O) 3.41 19.3 16.4 16.9 16.3 0.41", "O 81 (InGaZn2) 3.42 -2.13 2.14 -2.03 2.29 0.97", "Zn 69 (4 O) 3.51 -19.7 -20.9 -21.2 -22.0 0.45", "Ga 46 (5 O) 3.55 -19.6 -21.5 -21.8 -22.7 0.29", "O 141 (In2GaZn) 3.70 2.67 2.45 -2.28 2.64 0.93", "O 124 (InGa) 3.89 -5.12 -5.26 4.87 -5.60 1.00"]}, "run_times": ["r²SCAN ground state, with core levels and field gradients, in VASP, 2 runs (167 to 168 atoms): 431 to 755 s each on 16 vCPUs (AMD EPYC, Intel Xeon).", "LAK ground state, with core levels and field gradients, in VASP (167 atoms): 1,000 s on 16 vCPUs (AMD EPYC).", "HSE06 ground state, with core levels and field gradients, in VASP (167 atoms): 3,931 s on 16 vCPUs (AMD EPYC)."]}